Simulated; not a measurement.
{"fragment": "Al(CH3)Cl2", "formula": "AlCH3Cl2", "covered_by": "Al*, 12 in the cell, or 13.2 a nm²", "face": "CoAl(110)", "about": "Part of a network of reactions for the thermal atomic layer deposition of CoAl on itself. The slab was cut from the crystal at rev-vdW-DF2's lattice (a = 2.839 Å), and is 6.2 Å thick, with its lowest 50% of atoms held and Al and Co outermost. It's the face that NiAl and RhAl have lowest in rev-vdW-DF2, and its surface energy is 5% above that of CoAl's own lowest, (210), at the middle of the film's range of chemical potentials. In rev-vdW-DF2's tests of this slab with Cl, CO and an adatom, a finer k-mesh than the energies' moved an energy of adsorption by up to 0.02 eV (0.8%), a wider cell (where the site was the same) by 0.006 eV (0.3%), and more held layers by 0.04 eV (1.9%), where the percentages are of those energies' mean size. The clean slab has no moment in rev-vdW-DF2, but r²SCAN+rVV10 has a magnetic state that is 41 meV an atom lower, which isn't used.", "method": "Plane-wave PAW DFT in our DFT code. rev-vdW-DF2 made the structures and vibrations, from starts that learned potentials proposed, and r²SCAN+rVV10, optB88-vdW and RPBE are single points on those structures. optB88-vdW is close kin to rev-vdW-DF2, so their agreement shows little. RPBE has no dispersion, so it binds large fragments too weakly, to the slab and to each other. A star marks what is adsorbed. Energies are electronic, with no zero-point energy unless they say so. PET-MAD ran with D3 dispersion. The slab is Al32Co32, with its lowest 32 atoms held, in a cell of 0.91 nm² by 25 Å, with a dipole correction. Its k-mesh is 2×2 shifted for structures and 3×3 shifted for energies, which are extrapolated from a Gaussian smearing of 0.2 eV. Each energy had a search for lower electronic states. rev-vdW-DF2's also tested for a magnet, and the other methods have spin only where it found one. In a bond or a structure the slab's atoms are marked (s) and the layer's (l), and z is from the slab's highest atom under the layer alone. Atoms count as bonded within 1.22 times the sum of their covalent radii plus 0.1 Å, and hollows of different stacking aren't told apart. Wavenumbers are with the slab held still, so by the reduced mass the stretch of a bond to one of its atoms is too low, by up to about half where that atom is much the lighter. The layer is held still too, so the stretch of a heavy atom's bond to one of its light atoms can be several times too low. The layer serves as the surface. Its atoms stay near their places in the lowest arrangement found in which all touch the slab, and none of the slab's moves by over about 1.8 Å. Each energy is taken against that layer alone. Whatever the equation names is added to the whole layer. Whether such a layer would form, or last at a process's temperature, isn't tested here.", "the_layer_alone_in_rev-vdW-DF2": {"copies_by_their_bonds": {"Al to 2 Al and 2 Co": 4, "Al to 1 Al and 2 Co": 4, "Al to 2 Al and 1 Co": 2, "Al to 2 Al": 2}, "contacts_of_bonding_length_between_copies": {"Al–Al": 30}}, "known_errors": ["Against 9 binding energies of H, O and small molecules on Ru, Rh and Ir, derived from measurements, the mean absolute error was 0.33 eV (29% of the mean size) in rev-vdW-DF2, 0.49 (43%) in r²SCAN+rVV10, 0.33 (29%) in optB88-vdW and 0.29 (25%) in RPBE. In rev-vdW-DF2, all of them were too strong. RPBE's error is mostly that of NH₃ and two alkanes, which it binds too weakly or not at all. In rev-vdW-DF2, 7 differences between them of over 0.2 eV (0.61 on average) were 25% off, and 100% had the right sign. So rev-vdW-DF2 missed our pass mark (0.2 eV and 25%, with differences under 50% off and 85% right in sign). Trends between faces are barely tested. No measured case had a halogen, a precursor or a large ligand, or was on Mo or a compound.", "In all 26 whole reactions that were checked against tabulated enthalpies (of metal halides, carbonyls and RuO₄), all four methods put the way from the gaseous precursor to the film too far uphill, by a mean 1.6 to 1.9 eV a molecule (47% to 57% of the mean size). Their spread doesn't show this error, and how it's shared among the steps is unknown.", "That check is of clean faces. Among spectators only two values were checked, water's binding among O on Ru and CO's barrier to burning among O on Rh (with 0.44 of a layer, against the measured 0.5), and the mean absolute error was 0.18 eV (20% of the mean size) in rev-vdW-DF2, 0.33 (37%) in r²SCAN+rVV10, 0.18 (21%) in optB88-vdW and 0.27 (30%) in RPBE. These are too few for a pass.", "A lower arrangement may exist. A fragment that is no step's reactant has seldom had such a start.", "Of 161 random states and tops on covered faces, a search twice as long from another seed found one lower by over 0.1 eV for 29 (18%), by 1.12 eV at most, and only a higher one for 25. It found one for 1 of the 2 that had none.", "In 14 random cases with no spin in the narrower cells, VASP's r²SCAN+rVV10 gave the saddles' heights over their two ends within 0.008 eV of this program's on average (1.0% of their mean size), and 0.04 eV at worst."], "search": "The learned potential PET-MAD relaxed 112 starts, and then 64 changes to the lowest. Another learned potential relaxed the lowest again, with more starts. DFT relaxed 4 of the proposed structures.", "reaction": "Al(CH3)Cl2(g) → Al(CH3)Cl2*", "its_energy_eV": {"covered": {"rev-vdW-DF2": -2.11, "r²SCAN+rVV10": -2.23, "optB88-vdW": -2.15, "RPBE": -0.93, "range": "1.30 eV, 70% of their mean size (0.12 eV without RPBE)", "signs": "agree"}}, "in_rev-vdW-DF2": {"bonded": "Al to 2 Al; Cl to 2 Al (×2)", "bonds_to_the_slab_Å": {"Al1–Al(l)": [2.61, 2.61], "Cl6–Al(l)": [2.42, 2.42], "Cl7–Al(l)": [2.43, 2.44]}, "own_bonds_Å": {"Al1–C2": 1.97, "C2–H3": 1.1, "C2–H4": 1.1, "C2–H5": 1.1, "Al1–Cl7": 2.72}, "bader_charge_e": "not given, as its basins were doubtful", "work_function_eV": {"the_layer_alone": 4.51, "with_it": 4.24}, "wavenumbers_cm-1": "39 64 75 102 124 132 137 147 181 200 204 217 620 637 649 1168 1398 1399 2934 3009 3019", "structure_Å": "Al1 0.00 0.00 3.68; C2 0.01 0.01 5.65; H3 1.04 -0.02 6.03; H4 -0.47 0.92 6.04; H5 -0.53 -0.86 6.06; Cl6 -1.64 -2.32 3.45; Cl7 1.56 2.21 3.46; Al(l) 1.51 -1.15 1.88; Al(l) -1.59 1.05 1.88; Al(l) -0.13 -3.35 1.87; Al(l) -3.11 -1.24 1.87; Al(l) 3.05 1.13 1.86; Al(l) 0.05 3.25 1.86"}, "notes": ["So that value says nothing of the layer's effect, and isn't given."], "doubts": ["Some of these results are doubtful; see the notes after them."], "notes_on_the_results": {"doubts": ["Al(CH3)Cl2* is 0.51 eV higher in rev-vdW-DF2 in the lowest pose found with no bond past the usual limit."]}, "run_times": ["a search for a fragment's layers with the learned potential PET-MAD (84 atoms): 1,540 s on 16 vCPUs (AMD EPYC).", "anneals by molecular dynamics, and relaxations with a learned potential, and not DFT (76 atoms): 123 s on one shared H100.", "relaxations with a learned potential, and not DFT, 2 runs (76 to 83 atoms): 1 to 16 s each on one shared H100.", "rev-vdW-DF2 relaxation of a slab in our DFT code, 9 runs (76 to 83 atoms): 41 to 186 s each on 16 vCPUs (AMD EPYC, Intel Xeon).", "rev-vdW-DF2 single point on a slab in our DFT code, with a search for lower electronic states, 4 runs (76 to 83 atoms): 16 to 330 s each on 16 vCPUs (AMD EPYC).", "a search for a fragment's poses with the learned potential PET-MAD (83 atoms): 858 s on 16 vCPUs (Intel Xeon).", "r²SCAN+rVV10 single point on a slab in our DFT code, with a search for lower electronic states, 2 runs (76 to 83 atoms): 93 to 220 s each on 16 vCPUs (AMD EPYC, Intel Xeon).", "optB88-vdW single point on a slab in our DFT code, with a search for lower electronic states, 2 runs (76 to 83 atoms): 23 to 49 s each on 16 vCPUs (AMD EPYC, Intel Xeon).", "RPBE single point on a slab in our DFT code, with a search for lower electronic states, 2 runs (76 to 83 atoms): 25 to 27 s each on 16 vCPUs (AMD EPYC).", "rev-vdW-DF2 force constants of an adsorbate by finite differences in our DFT code, 2 runs (83 atoms): 182 to 749 s each on 16 vCPUs (AMD EPYC, Intel Xeon)."]}